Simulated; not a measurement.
{"formula": "Sr3NiGa3", "space_group": "C2/m", "property": "plasma frequency and Fermi velocity", "method": {"name": "r²SCAN", "program": "The DFT code and BoltzTraP2 26.3.1", "known_error": "In our tests on 28 metals, its plasma frequencies missed the measured ones by 13% in the median and were mostly too high, most of all in the magnets Fe and FeSn, at 1.7 and 2.6 times the measured."}, "notes": ["BoltzTraP2 interpolated the bands from 1101 irreducible k-points. The sums over the Fermi surface are at 300 K, without spin–orbit coupling. The plasma frequency is Drude's, unscreened. All electrons are taken to have one mean free path λ, which isn't calculated. Correlations that make electrons heavier are left out."], "structure": {"cell": {"a": 12.025, "b": 4.317, "c": 15.399, "beta": 110.54}, "sites": [["Sr", "4i", 0.0165, 0, 0.3908], ["Sr", "4i", 0.1073, 0, 0.9193], ["Sr", "4i", 0.2468, 0, 0.2369], ["Ni", "4i", 0.2743, 0, 0.6066], ["Ga", "4i", 0.3047, 0, 0.4575], ["Ga", "4i", 0.3993, 0, 0.9216], ["Ga", "4i", 0.4473, 0, 0.754]], "relaxed_in": "r²SCAN", "starting_structure": "a calculated one from the Alexandria database"}, "values": {"plasma_frequency_eV": 2.76, "rms_fermi_velocity_1e5_m_per_s": 3.59, "resistivity_times_mean_free_path_1e-16_ohm_m2": 24.9, "lowest_plasma_frequency_eV": 1.4, "highest_plasma_frequency_eV": 4.3, "resistivity_times_mean_free_path_along_best_axis_1e-16_ohm_m2": 10.9, "resistivity_times_mean_free_path_along_worst_axis_1e-16_ohm_m2": 73.9}, "ground_state": {"method": "r²SCAN", "program": "dft", "energy_above_hull_meV_per_atom": 72, "magnetic_order": "none"}, "notes_on_the_results": {"notes": ["The plasma frequency is 4.30 eV along b, 1.57 at 9° from the normal to the ab plane and 1.40 at 9° from a, with a root mean square of 2.76. On their own k-mesh, these sums have 0.61 states per eV and atom at the Fermi level.", "The resistivity times λ is 10.9 × 10⁻¹⁶ Ω m² along b, 66.4 at 11° from c and 73.9 at 11° from the normal to the bc plane, with a harmonic mean of 24.9."]}, "run_times": {"this_property": ["r²SCAN single point with band energies, 7 runs (14 atoms, 144 k-points): from 24 s (bands at 62 k-points) to 1.8 min (bands at 1,101 k-points) on 16 vCPUs (Intel Xeon), summing to 7.0 min.", "BoltzTraP2, band interpolation and Boltzmann transport, 4 runs (14 atoms, 10 bands): from 2 s (62 irreducible k-points) to 6 s (1,101 irreducible k-points) on 4 vCPUs (AMD EPYC), summing to 14 s.", "Together these used 1.9 vCPU-hours."]}}